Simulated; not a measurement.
{"formula": "C16H14O5", "space_group": "P-1", "property": "band gap", "method": {"name": "HSE06, without phonons or spin–orbit coupling, but for the values that name the coupling", "program": "dft", "known_error": ""}, "notes": ["HSE06's band edges were sought on its k-mesh, at points where the ground state's bands lie at or near their edges, and where its own levels pointed to a narrower gap. So a place that symmetry doesn't fix is usually taken from those bands, and is only rough.", "Coordinates of k are in the reciprocal axes of the conventional cell."], "values": {"band_gap_eV": 2.48, "gap_type": "indirect", "valence_top_at": "zone-boundary point k = (0, 0, 0.5)", "conduction_bottom_at": "zone-boundary point k = (0.5, 0.5, 0)", "least_direct_gap_eV": 2.61, "least_direct_gap_at": "near k = (0.48, 0.54, 0.23)", "band_gap_with_spin_orbit_eV": 2.48}, "structure": {"cell": {"a": 5.252, "b": 11.132, "c": 11.495, "alpha": 72.7, "beta": 84.35, "gamma": 79}, "sites": [["C", "2i", 0.0165, 0.1209, 0.2278], ["C", "2i", 0.0425, 0.428, 0.7057], ["C", "2i", 0.0939, 0.3123, 0.4173], ["C", "2i", 0.1025, 0.2941, 0.7718], ["C", "2i", 0.1296, 0.2035, 0.1324], ["C", "2i", 0.1454, 0.6197, 0.5566], ["C", "2i", 0.1922, 0.6086, 0.8988], ["C", "2i", 0.1973, 0.502, 0.2686], ["C", "2i", 0.1931, 0.9941, 0.2609], ["C", "2i", 0.2134, 0.4916, 0.6172], ["C", "2i", 0.2648, 0.3732, 0.3293], ["C", "2i", 0.3018, 0.9327, 0.6087], ["C", "2i", 0.3226, 0.2127, 0.7589], ["C", "2i", 0.363, 0.0822, 0.8318], ["C", "2i", 0.3859, 0.1367, 0.0999], ["C", "2i", 0.4194, 0.0064, 0.1771], ["H", "2i", 0.0461, 0.7427, 0.1616], ["H", "2i", 0.1431, 0.2122, 0.4671], ["H", "2i", 0.183, 0.9334, 0.5358], ["H", "2i", 0.196, 0.6084, 0.804], ["H", "2i", 0.2049, 0.5116, 0.9583], ["H", "2i", 0.2271, 0.9548, 0.9585], ["H", "2i", 0.2763, 0.6692, 0.4882], ["H", "2i", 0.296, 0.0288, 0.6147], ["H", "2i", 0.3303, 0.5505, 0.2002], ["H", "2i", 0.3481, 0.6531, 0.9147], ["H", "2i", 0.4005, 0.4401, 0.5964], ["H", "2i", 0.4506, 0.321, 0.3079], ["H", "2i", 0.4805, 0.241, 0.6948], ["H", "2i", 0.5005, 0.889, 0.5926], ["O", "2i", 0.0552, 0.3238, 0.0689], ["O", "2i", 0.1502, 0.9008, 0.3446], ["O", "2i", 0.1743, 0.0465, 0.9147], ["O", "2i", 0.2201, 0.8508, 0.723], ["O", "2i", 0.4562, 0.8148, 0.9789]], "relaxed_in": "r²SCAN+rVV10", "starting_structure": "a measured one from the Crystallography Open Database"}, "ground_state": {"method": "r²SCAN+rVV10", "program": "dft", "energy_above_hull_meV_per_atom": 265, "band_gap_eV": 1.82, "magnetic_order": "none"}, "notes_on_the_results": {"notes": ["Spin–orbit coupling doesn't change the gap in r²SCAN on this structure, and so is taken not to change HSE06's."]}, "run_times": {"this_property": ["HSE06 single point with band energies (70 atoms, 20 k-points, bands at 7 k-points): 73 s on 32 vCPUs (Intel Xeon).", "r²SCAN single point, 2 runs (70 atoms): 10 s (16 k-points) and 40 s (72 k-points) on 16 vCPUs (Intel Xeon).", "r²SCAN single point with band energies, 3 runs (70 atoms, 16 k-points): from 23 s (bands at 15 k-points) to 75 s (bands at 75 k-points) on 16 vCPUs (Intel Xeon), summing to 2.2 min.", "r²SCAN+SOC single point with band energies (70 atoms, 16 k-points, with a search for the band edges over many further k-points): 41 s on 16 vCPUs (Intel Xeon).", "Together these used 99 vCPU-minutes.", "Of these, the runs added for a study of the band edges with spin–orbit coupling (methods run: r²SCAN, r²SCAN+SOC) used 60 vCPU-minutes.", "A calculation may also rest on runs that weren't added for it."]}}